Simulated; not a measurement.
{"property": "capture of carriers at a defect's level", "host": "tetragonal SrTiO₃", "formula": "SrTiO3", "space_group": "I4/mcm", "defect": "Tc on a site of Ti", "symbol": "Tc_Ti", "level": "(0/-1)", "series": ["Capture at the levels of Tc_Ti in tetragonal SrTiO₃", "Capture at the (0/-1) level of Tc_Ti in tetragonal SrTiO₃, alone and with a neighbouring defect", "Capture at the (0/-1) level of defects on a site of Ti in tetragonal SrTiO₃", "Capture at the (0/-1) level of Tc on a cation's site, in several hosts"], "method": "Every value is calculated by DFT, and not measured, in our plane-wave PAW DFT code. Each is under its method's name: the screened hybrid HSE06; DD-r²SCAN, which is r²SCAN with a share of 1/ε∞ = 0.177 of unscreened exact exchange; the middle-range hybrid HISS; or plain r²SCAN, whose gap is too narrow. The cell has 130 sites, on r²SCAN's lattice, with one mean-value k-point and smooth cutoffs centred on 510 eV (HSE06 and HISS) and 540 eV (DD-r²SCAN and r²SCAN). Each charge's start came from a search of many sites, shapes and spins in r²SCAN and HSE06. HSE06 relaxed those starts. To find two states that a downhill path joins, one charge's structure is then given the other charge and relaxed. Each method relaxed both states at those spins, and followed each along the line through the minima, with closed shells kept unpolarised. Lower electronic states were searched for at both minima's structures, and not at the other points. The points take a looser SCF tolerance than the default, which moved a test's energy by under 0.2 meV. Where the carrier leaves its orbital on the defect, the difference of the two curves is extended as a straight line. Levels have Kumagai and Oba's correction (Phys. Rev. B 89, 195205), and count from that method's own band edges. The ions beyond the cell are added, as a second vibration that a point charge displaces, to the relaxation energies, Huang–Rhys factors, light, barriers and cross-sections. Cross-sections follow Alkauskas, Yan and Van de Walle (Phys. Rev. B 90, 075202), on each method's anharmonic curves. All take HSE06's electron–phonon coupling with the bands within 26 meV of the edge, uncorrected for the cell's charge, and a point charge's Sommerfeld factor at HSE06's harmonic mean mass. That analysis is by our own code. There is no spin–orbit coupling, dispersion term, vibrational entropy or narrowing of the gap by vibrations.", "lab_check": {"result": "This kind missed most of the marks that were set before it was compared with measurements. Only its levels passed. The figures are HSE06's, mostly for Si, Ge and GaN, and no gate oxide or silicon nitride was checked.", "levels": "Passed in HSE06 and DD-r²SCAN, and missed in the other two. 55 of 57 were found, and missed by 0.13 eV on average (10% of the gap), and by up to 0.67. DD-r²SCAN's missed by 0.13, HISS's by 0.18 and r²SCAN's by 0.28. Differences within a host missed by 0.14 eV, which is 90% of their mean size, though those over 0.2 eV had the right sign in 93% of pairs. The only three in oxides (Ga₂O₃ and ZnO) were all about 0.4 eV too shallow (34 to 71% of their depth). HSE06's gaps of GaN and AlN are 8% too narrow, and the other hybrids' 5 to 16% too wide. Oxides' gaps may be further off.", "relaxation_energies": "Missed. 20 were too large by 0.17 eV on average (53% of the measured mean), as an offset and not a factor, and the other hybrids' were larger still. In GaN about 0.07 eV of that comes from how the measured ones are defined. Changes within a host were good to 28%, and those over 0.1 eV had the right sign in 96% of pairs. Ten phonon energies were 37% too low, largely as they leave out the ions beyond the cell.", "light": "Missed. All 16 energies were too low, by 0.45 eV on average (17%; DD-r²SCAN's missed by 12% and HISS's by 11%) and by up to 1.3 in ZnO, though changes over 0.2 eV within a host all had the right sign. Ten widths in GaN were within 11% on average, but their order was unreliable.", "cross_sections": "Missed badly. 30 of 44 got a value. The 16 that release under three times their relaxation energy were off by a median factor of 10, and by up to 10⁵. The other 14 were off by a median factor of about 6,000, and by up to 10¹⁰ or more, nearly all too low, as were all 7 at attractive centres.", "barriers": "Missed. The cross-sections' own had a value for only 11, which missed by 0.02 eV on average, or as much as their size. Of the 16 classical barriers on the curves, 8 were under 0.1 eV, and the rest were 0.12 to 2.3 eV. So a high barrier or a small cross-section here doesn't show that the real capture is slow."}, "known_error": "A random sample, of 69 levels of 25 defects, was repeated in HSE06 in a cell about twice as large, at one k-point. In gaps over 2 eV the levels moved by 0.3% of the gap on average, the relaxation energies by 1.5% of their mean and the barriers by 5% of theirs. In narrower gaps those were 1.3%, 7% and 27%, the last mostly in a few cases. Cross-sections typically moved under twofold, but at worst by over 10⁵ (in Ge). By the later, fuller set of those repeats, about one in nine distances between the minima, and one in seven Huang–Rhys factors, moved by 10% or more. Searching 26 crossings in all coordinates changed their barriers by about 20% of their mean, and lowered 5 by over 0.1 eV. In a small cell, VASP's HSE06 repeated 172 sums of the two relaxation energies to 0.3% of their mean in the wider gaps, and to 0.5% in the narrower. In one more it ended in another electronic state, and was 55% higher. A barrier that rests on an extended curve is rough. Searching 47 defects again, with three times the random moves, found a state that was over 0.1 eV lower at 5 of their 154 stable charges (3%), all in oxides.", "definitions": "Q is the mass-weighted distance along the straight line from the higher charge's minimum (x = 0) to the lower's (x = 1). A charge's relaxation energy is its energy at the other's structure above its own minimum. Its phonon energy is from the cell's curvature along Q about that minimum, and its Huang–Rhys factor counts the phonons in its relaxation. A barrier on the curves is the least classical energy at which the two states meet, with the carrier at its band's edge. Tunnelling or a crossing off the line can make a real activation energy far lower, and a repulsive centre's field adds to it. Marcus's is (released − λ)²/4λ, for the mean relaxation energy λ, where the two are within twofold. A capture is inverted if it releases more than the final charge's relaxation energy. Light's energies are vertical ones, between the level and that band's edge. They're given where they lie in the gap and both charges keep the carrier on the defect, and don't show that it glows. A width is at half height, for a Gaussian. It takes one vibration along the line for all those in the cell, and so is narrower than they would give wherever soft and stiff ones both take part. A cross-section is for direct capture by many phonons alone, into one final structure, and is the coefficient over √(3kT/m), with the density-of-states mass. It leaves out capture through excited or hydrogen-like states, other vibrations, Auger capture and light, so a real one can be far larger. The carrier is taken to be in its band, though many oxides trap holes by themselves. A host's atom between the sites, with an empty site beside it, has sometimes just swung aside by about 1 Å, with its bonds whole. A small v is a vacancy.", "notes_with_values_in_HSE06_unless_they_name_another_method": ["This host has a very soft polar vibration, so its values depend more than most on the cell and the lattice.", "Some of these results are doubtful; see the notes after them."], "band_gap_eV": {"HSE06": 3.35, "DD-r²SCAN": 3.75, "HISS": 4.06, "r²SCAN": 2.3}, "level_above_valence_band_eV": {"HSE06": 3.27, "DD-r²SCAN": 3.56, "HISS": 3.81, "r²SCAN": 2.39}, "distance_between_the_minima_u½Å": {"HSE06": 1.87, "DD-r²SCAN": 2.02, "HISS": 1.77, "r²SCAN": 1.9}, "longest_move_of_an_atom_Å": {"HSE06": 0.09, "DD-r²SCAN": 0.09, "HISS": 0.09, "r²SCAN": 0.07}, "part_of_each_relaxation_energy_from_ions_beyond_the_cell_eV": 0.31, "states": [{"charge": 0, "net_spin_μB": 3, "structure_in_HSE06": "One Tc lies on a 6-fold site of Ti, with 6 O at 1.97 to 2.00 Å.", "relaxation_energy_eV": {"HSE06": 0.69, "DD-r²SCAN": 0.65, "HISS": 0.86, "r²SCAN": 0.38}, "phonon_energy_meV": {"HSE06": 31, "DD-r²SCAN": 27, "HISS": 38, "r²SCAN": 15}, "Huang_Rhys_factor": {"HSE06": 16.0, "DD-r²SCAN": 16.0, "HISS": 18.0, "r²SCAN": 8.0}}, {"charge": -1, "net_spin_μB": 2, "structure_in_HSE06": "One Tc lies on a 6-fold site of Ti, with 6 O at 1.98 to 2.03 Å.", "relaxation_is_a_rough_one_from_an_extended_curve_in": "HSE06, DD-r²SCAN and HISS", "relaxation_energy_eV": {"HSE06": 0.59, "DD-r²SCAN": 0.51, "HISS": 0.8, "r²SCAN": 0.38}, "phonon_energy_meV": {"HSE06": 29, "DD-r²SCAN": 23, "HISS": 38, "r²SCAN": 12}, "Huang_Rhys_factor": {"HSE06": 13.0, "DD-r²SCAN": 12.0, "HISS": 16.0, "r²SCAN": 9.4}}], "electron_capture": {"reaction": "Tc_Ti(0) + e⁻ → Tc_Ti(-1)", "centre": "neutral", "energy_released_eV": {"HSE06": 0.08, "DD-r²SCAN": 0.19, "HISS": 0.24, "r²SCAN": -0.08}, "barrier_rests_on_an_extended_curve_in": "DD-r²SCAN", "barrier_on_the_curves_eV": {"DD-r²SCAN": 0.06}, "Marcus's_barrier_eV": {"HSE06": 0.12, "DD-r²SCAN": 0.06, "HISS": 0.1, "r²SCAN": 0.14}, "absorbed_light_that_frees_the_carrier_eV": {"HSE06": 0.77, "DD-r²SCAN": 0.85, "HISS": 1.11, "r²SCAN": 0.3}, "direct_multiphonon_cross_section_at_300_K_cm²": {"HSE06": 3.5e-16, "DD-r²SCAN": 8.1e-15, "HISS": 6e-16, "r²SCAN": 1.2e-16}, "its_range_among_the_hybrids_in_decades": 1.4, "in_HSE06": {"coupling_eV_per_u½Å": 0.063, "coupling_taken_at": "Tc_Ti(-1)", "Sommerfeld_factor_at_300_K": 1.0, "coefficient_at_300_K_cm³_per_s": 4e-09, "cross_section_cm²": {"150 K": 1e-16, "450 K": 7e-16}, "its_activation_energy_near_300_K_eV": 0.05}}, "hole_capture": {"reaction": "Tc_Ti(-1) + h⁺ → Tc_Ti(0)", "centre": "attractive", "energy_released_eV": {"HSE06": 3.27, "DD-r²SCAN": 3.56, "HISS": 3.81, "r²SCAN": 2.39}, "barrier_rests_on_an_extended_curve_in": "r²SCAN", "barrier_on_the_curves_eV": {"HSE06": "over 2.5", "DD-r²SCAN": "over 2.5", "HISS": "over 2.5", "r²SCAN": "over 2.5"}, "Marcus's_barrier_eV": {"HSE06": "over 2.5", "DD-r²SCAN": "over 2.5", "HISS": "over 2.5", "r²SCAN": "over 2.5"}, "emitted_light_eV": {"HSE06": 2.58, "DD-r²SCAN": 2.9, "HISS": 2.95, "r²SCAN": 2.01}, "its_width_at_0_K_eV": {"HSE06": 0.47, "DD-r²SCAN": 0.46, "HISS": 0.53, "r²SCAN": 0.4}, "doubts_on_the_cross_section": "In HSE06 the capture releases over three times its relaxation energy, where one vibration gives far too little, and other routes usually take over. An attractive centre often captures much faster through its hydrogen-like states.", "direct_multiphonon_cross_section_at_300_K_cm²": {"HSE06": "under 1e-24", "DD-r²SCAN": "under 1e-24", "HISS": "under 1e-24", "r²SCAN": "under 1e-24"}, "in_HSE06": {"coupling_eV_per_u½Å": 0.021, "coupling_taken_at": "Tc_Ti(-1)", "Sommerfeld_factor_at_300_K": 1.3}}, "agreement_between_methods": {"the_level_lies": {"in the gap's upper half": "HSE06, DD-r²SCAN and HISS", "outside the gap": "r²SCAN"}, "the_lower_barrier_on_the_curves_is": {"the electron's": "HSE06, DD-r²SCAN, HISS and r²SCAN"}, "the_electron's_capture_is": {"not inverted": "HSE06, DD-r²SCAN, HISS and r²SCAN"}, "the_hole's_capture_is": {"inverted": "HSE06, DD-r²SCAN, HISS and r²SCAN"}, "range_of_λ_among_the_hybrids_as_percent_of_its_mean": 37}, "atoms_in_HSE06": {"orbital_that_takes_the_carrier": "By Löwdin's projections at x = 0.5 and one k-point, which can make like atoms differ, it has 48% on Tc1 (mostly d), 7% on Ti1 (mostly d), 7% on Ti2 (mostly d), 6% on Ti3 (mostly d) and 6% on Ti4 (mostly d), and 5% on the half of the atoms that is furthest from the defect.", "bonds_and_near_distances_that_change_most_Å_from_0_to_-1": ["O1–Ti4 1.980 → 1.863", "Ti4–O9 1.898 → 1.999", "Ti3–O2 1.963 → 1.864", "Ti5–O9 2.029 → 1.935", "Sr9–O8 2.830 → 2.742", "O7–Sr8 2.813 → 2.729"], "columns": "atom | place at x = 0, in Å from the defect's middle | move to x = 1, in Å | moments at x = 0 and 1, in μB | Bader charges likewise", "nearest_atoms": ["Tc1 | 0.00 0.00 0.00 | 0.00 0.00 0.00 | 2.18 1.58 | 2.18 1.90", "O1 | 0.02 0.10 1.97 | -0.02 -0.05 0.06 | 0.10 0.04 | -1.31 -1.30", "O2 | -1.33 -1.46 0.05 | -0.01 -0.06 -0.01 | 0.10 0.04 | -1.31 -1.30", "O3 | -1.44 1.35 -0.08 | -0.03 -0.02 0.03 | 0.10 0.09 | -1.31 -1.32", "O4 | 1.47 -1.34 0.05 | 0.02 0.02 0.00 | 0.08 0.08 | -1.30 -1.31", "O5 | 1.36 1.46 -0.09 | 0.00 0.05 0.06 | 0.08 0.04 | -1.30 -1.29", "O6 | 0.01 -0.09 -2.00 | 0.00 0.03 -0.02 | 0.08 0.04 | -1.30 -1.29", "Sr1 | 2.75 -0.01 -1.94 | 0.00 -0.01 -0.01 | 0.01 0.01 | 1.64 1.64", "Sr2 | -0.04 2.77 -1.94 | 0.00 -0.01 0.01 | 0.01 0.01 | 1.64 1.64", "Sr3 | -0.03 -2.78 -1.93 | 0.01 0.01 -0.01 | 0.01 0.01 | 1.64 1.64", "Sr4 | 2.74 0.00 2.00 | 0.01 0.01 -0.01 | 0.01 0.01 | 1.64 1.64", "Sr5 | -2.80 0.00 -1.93 | 0.00 0.00 0.00 | 0.01 0.01 | 1.64 1.64", "Sr6 | -0.03 -2.76 1.99 | 0.01 0.00 0.00 | 0.01 0.01 | 1.64 1.64", "Sr7 | -0.03 2.76 1.99 | 0.00 0.00 -0.01 | 0.01 0.01 | 1.64 1.64", "Ti1 | 2.73 2.78 0.05 | -0.02 -0.02 -0.02 | 0.02 -0.01 | 2.40 2.38", "Ti2 | -0.05 0.00 -3.90 | 0.00 0.00 0.04 | 0.02 -0.01 | 2.41 2.38", "Ti3 | -2.79 -2.76 0.05 | 0.04 0.03 -0.01 | 0.02 -0.01 | 2.40 2.38", "Ti4 | -0.05 0.00 3.94 | 0.02 0.02 -0.05 | 0.01 -0.01 | 2.40 2.38", "O7 | -1.40 -1.33 3.84 | -0.05 0.01 0.07 | 0.00 0.00 | -1.35 -1.36", "Ti5 | -0.05 0.00 7.87 | 0.01 0.00 -0.04 | 0.00 0.00 | 2.40 2.40", "O8 | -4.16 -4.08 -0.09 | -0.05 0.01 0.06 | 0.00 0.00 | -1.35 -1.36", "O9 | 0.03 -0.08 5.84 | 0.00 0.02 0.05 | 0.00 0.00 | -1.35 -1.36", "Sr8 | -2.79 -0.01 5.89 | 0.01 0.00 -0.01 | 0.00 0.00 | 1.64 1.64", "Sr9 | -5.55 -2.76 1.99 | 0.01 0.00 -0.01 | 0.00 0.00 | 1.64 1.64"]}, "curves_in_HSE06": {"columns": "x | Q in u½Å | the cell's energy in eV above its own minimum, of Tc_Ti(0) | of Tc_Ti(-1). Brackets mark a point that the curve leaves out, as one charge's electrons are changing their state there or before it, and a dash one that wasn't obtained.", "points": ["-2.31 | -4.32 | 2.630 | –", "-1.76 | -3.29 | 1.427 | –", "-1.20 | -2.24 | 0.622 | (1.028)", "-0.60 | -1.12 | 0.149 | (0.514)", "0.00 | 0.00 | 0.000 | (0.250)", "0.25 | 0.47 | 0.024 | 0.161", "0.50 | 0.93 | 0.095 | 0.078", "0.75 | 1.40 | 0.214 | 0.021", "1.00 | 1.87 | 0.379 | 0.000", "1.66 | 3.09 | 1.054 | 0.165", "2.23 | 4.17 | 1.978 | 0.634", "2.77 | 5.17 | 3.208 | 1.437", "3.29 | 6.15 | 4.819 | 2.641"]}, "host_crystal": {"primitive_cell_Å": ["-5.5178 0.0000 0.0000", "0.0000 -5.5178 0.0000", "2.7589 2.7589 3.9129"], "supercell_matrix": [[-2, 1, 0], [-1, -1, 1], [2, 1, 3]], "nearest_image_Å": 12.3, "means_over_directions_in_r²SCAN": {"optical_permittivity": 5.65, "static_permittivity": 335.0, "mean_longitudinal_optical_phonon_meV": 91}, "masses_of_one_band_and_valley_in_HSE06": {"electron": {"density_of_states": 1.0, "harmonic_mean": 0.59}, "hole": {"density_of_states": 3.2, "harmonic_mean": 1.2}}}, "notes_on_the_results": {"notes_with_values_in_HSE06_unless_they_name_another_method": ["In r²SCAN the level lies outside the gap, so one of the two charges would give up its carrier to a band.", "In the search for starts, HSE06's perfect cell of this host gained energy by distorting, and a defect's two charges may take unequal parts of that gain."]}, "run_times": ["HSE06 relaxation and search for lower electronic states in our DFT code, 3 runs (130 atoms): 24 to 63 s each on one H100.", "HSE06 in our DFT code: both charges' relaxations, the points of both curves, and the searches for lower electronic states (130 atoms): 197 s on one H100.", "HSE06 relaxation of the perfect supercell, and band edges in the primitive cell, in our DFT code (130 atoms): 22 s on one H100.", "HSE06 electron–phonon couplings with the band edges in our DFT code (130 atoms): 155 s on one H100.", "DD-r²SCAN in our DFT code: both charges' relaxations, the points of both curves, and the searches for lower electronic states (130 atoms): 283 s on one H100.", "DD-r²SCAN relaxation of the perfect supercell, and band edges in the primitive cell, in our DFT code (130 atoms): 32 s on one H100.", "HISS in our DFT code: both charges' relaxations, the points of both curves, and the searches for lower electronic states (130 atoms): 347 s on one H100.", "HISS relaxation of the perfect supercell, and band edges in the primitive cell, in our DFT code (130 atoms): 38 s on one H100.", "r²SCAN in our DFT code: both charges' relaxations, the points of both curves, and the searches for lower electronic states (130 atoms): 1,069 s on 32 vCPUs (Intel Xeon Platinum 8488C).", "r²SCAN relaxation of the perfect supercell, and band edges in the primitive cell, in our DFT code (130 atoms): 18 s on 32 vCPUs (Intel Xeon)."]}